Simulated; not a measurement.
{"formula": "Zr5N6", "space_group": "C2/m", "property": "orbital make-up of the electronic states", "method": {"name": "r²SCAN, with Löwdin's projections of the states", "program": "our DFT code", "known_error": "In our tests on 61 crystals, our DFT code and VASP agreed within 0.05 eV on a centre and 1 point on a share nine times in ten, but another choice of orbitals often changes a share by 10 to 60% of itself, and typically moves a centre by 0.1 eV, or by 0.3 for an early metal's d and 0.7 for a metal's p."}, "notes": ["Our DFT code projects the states on free atoms' orbitals, made orthogonal by Löwdin's method, and our own script averages over energy, so counts and shares are approximate.", "A shell's centre is the mean energy of the middle 80% of its filled states, over all its element's atoms, and its marks are the means around their 10% and 90% points. Its count includes its share of the bonds, so a formally empty shell has one too.", "What a shell has below the lowest energy that is counted, as in the 2s bands of N, O and F, is left out, so its count can be short.", "Energies are from the Fermi level, and states are counted down to −12 eV. A shell may have gaps between its marks, so its centre is a mean and needn't be a level. Weight in a distant band can pull a mark far out, and the centre too.", "Densities of states are of both spins, and are converged to about 5%, except beside narrow peaks and in dips. Those at the Fermi level are averaged over about 0.1 eV, so beside a steep edge they take in its tail.", "The rest of the states lies in shells that aren't named, such as most elements' outer s, or in no orbital, as between the atoms. Most metals' empty p shells aren't projected on, so their neighbours' counts and shares take in part of that weight."], "structure": {"cell": {"a": 5.59, "b": 9.662, "c": 5.563, "beta": 109.37}, "sites": [["Zr", "2a", 0, 0, 0], ["Zr", "4g", 0, 0.34, 0], ["Zr", "4h", 0, 0.167, 0.5], ["N", "4i", 0.2356, 0, 0.7567], ["N", "8j", 0.2366, 0.175, 0.2395]], "relaxed_in": "r²SCAN", "starting_structure": "a calculated one from the Alexandria database"}, "values": {"filled_shells": {"Zr 4d": {"electrons_per_atom": 2.2, "centre_eV": -4.37, "lower_mark_eV": -6.0, "upper_mark_eV": -1.1}, "N 2p": {"electrons_per_atom": 4.1, "centre_eV": -4.33, "lower_mark_eV": -5.9, "upper_mark_eV": -2.7}}, "states_at_the_fermi_level_per_eV_per_atom": 0.25, "mean_states_per_eV_per_atom_in_ranges_from_the_fermi_level": {"−1.5 to 0 eV": 0.12, "−0.3 to 0 eV": 0.22, "0 to 0.3 eV": 0.26, "0 to 1.5 eV": 0.29}, "shares_at_the_fermi_level_percent": {"Zr 4d": 75, "N 2p": 22, "the rest": 3}, "states_at_the_fermi_level_per_eV_per_atom_of_its_element": {"Zr 4d": 0.41, "N 2p": 0.1}}, "ground_state": {"method": "r²SCAN", "program": "our DFT code", "energy_above_hull_meV_per_atom": 28, "magnetic_order": "none"}, "notes_on_the_results": {"notes": ["Within 1.5 eV of the Fermi level the density of states, per eV and atom and averaged over about 0.1 eV, is highest (0.47) at the upper end of that range. Within 1.5 eV of the Fermi level it is lowest (0.009) at the lower end of that range."]}, "run_times": {"this_property": ["Our DFT code, r²SCAN single point with density of states (11 atoms, 448 k-points, 2,548-point k-mesh for the density of states): 33 s on 16 vCPUs (AMD EPYC)."]}}